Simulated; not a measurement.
{"formula": "KTiVF6", "space_group": "C2/c", "property": "magnetic ground state among collinear orders", "method": {"name": "r²SCAN+U (U = 1.4 eV on Ti and 1 eV on V)", "program": "dft", "known_error": "On oxides and halides with a U in our tests, it told rightly whether a magnet has a net moment or is an antiferromagnet in 158 of 184, missed measured ordered moments by 0.3 μB on average, and gave an order to 10 of 11 that really have none. Its competing phases and elements may have used any of our builds. Put on one zero, their energies agreed within 0.13 meV per atom in nine of ten, but about one magnetic run in fifty ended in another state."}, "notes": ["The moments are spins alone, and a site's is that within a sphere whose radius is about 0.4 of its atom's shortest bond.", "The crystal's structure is within 0.1 Å of space group P-31c.", "In our tests on five chlorides and bromides, the gap in r²SCAN with a U was up to 1.5 eV too narrow. We have tested no fluoride, whose gap may be several eV too narrow.", "With a U, an order of the d orbitals can distort a crystal far more than it really does."], "caution": "Some of these results are doubtful; see the notes after them.", "values": {"magnetic_order": "antiferromagnetic", "kind_of_order_is_decided_in_this_method": true, "net_moment_μB_per_formula_unit": 0.0, "site_moments_μB": {"Ti": [0.73, -0.73], "V": [2.27, -2.27]}, "list_of_orders": [{"order": "the ground state's order (spins opposed in none of the Ti–V pairs at 3.16 Å, all at 3.19 Å and none at 5.56 Å)", "energy_meV_per_magnetic_atom": -1.8}, {"order": "spins opposed in none of the Ti–V pairs at 3.16 Å, all at 3.19 Å and half at 5.56 Å", "energy_meV_per_magnetic_atom": -1.8}, {"order": "spins opposed in none of the Ti–V pairs at 3.16 Å, all at 3.19 Å and all at 5.56 Å", "energy_meV_per_magnetic_atom": -1.8}, {"order": "spins opposed in half of the Ti–V pairs at 3.16 Å, all at 3.19 Å and none at 5.56 Å", "energy_meV_per_magnetic_atom": -0.9}, {"order": "spins opposed in all of the Ti–V pairs at 3.16 Å, all at 3.19 Å and none at 5.56 Å", "energy_meV_per_magnetic_atom": -0.1}, {"order": "Ti opposed to V (spins opposed in all of the Ti–V pairs at 3.16 Å, all at 3.19 Å and all at 5.56 Å)", "energy_meV_per_magnetic_atom": -0.1}, {"order": "parallel spins", "energy_meV_per_magnetic_atom": 0}]}, "structure": {"cell": {"a": 5.47, "b": 9.54, "c": 11.116, "beta": 90}, "sites": [["K", "4a", 0, 0, 0], ["Ti", "4e", 0, 0.334, 0.25], ["V", "4e", 0, 0.6678, 0.25], ["F", "8f", 0.1296, 0.4932, 0.1552], ["F", "8f", 0.171, 0.1884, 0.1553], ["F", "8f", 0.192, 0.1824, 0.6526]], "relaxed_in": "r²SCAN+U (U = 1.4 eV on Ti and 1 eV on V)", "starting_structure": "a calculated one from the Alexandria database"}, "ground_state": {"method": "r²SCAN+U", "program": "dft", "energy_above_hull_meV_per_atom": 44}, "notes_on_the_results": {"notes": ["By their coarse meshes of k-points, the list's energies can be several meV off.", "The crystal's relaxation began in space group P-31c with 18 atoms in the primitive cell, and didn't keep that symmetry.", "Spins are parallel out to 3.16 Å, and opposed in all of the Ti–V pairs at 3.19 Å. The spins form (010) layers 1.6 to 3.2 Å apart, two up and two down.", "This is the lowest state found from 21 collinear starts. The list's distances and energies, per Ti or V atom, are from rougher runs with fewer k-points, on the structure relaxed from parallel spins. With the full k-points, and relaxed only where that promised a gain, this state lies 1.8 meV per Ti or V atom below parallel spins. Relaxing this order promised next to no gain, so its structure is the one to which the parallel start relaxed. The list leaves out further states, from −0.9 up.", "The electrons with a U may settle in several states, and this is the lowest that a search found in this cell. The orbitals with a U have less symmetry than the starting structure, and the atoms were free to follow."]}}